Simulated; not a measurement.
{"formula": "Y5Sn3Se", "space_group": "P6_3/mcm", "property": "relaxed structure and formation energy", "method": {"name": "r²SCAN", "program": "dft", "known_error": "On alloys and other crystals with few anions or none in our tests, it missed measured formation enthalpies by 0.05 eV per atom and volumes by 1.5% on average. Its competing phases and elements may have used any of our builds. Put on one zero, their energies agreed within 0.13 meV per atom in nine of ten, but about one magnetic run in fifty ended in another state."}, "notes": ["A learned potential took the relaxation's first steps, and DFT finished it. No distortion of lower symmetry was looked for, except any that an order of spins or orbitals brings, so the crystal may be unstable against one.", "The values with spin–orbit coupling rest on a further run, with no atom moved and the spins started along c. All the others leave it out.", "The hull is built from a list of measured and predicted phases of these elements, in the same method. Most of those were relaxed by a learned potential and then loosely by DFT, which in a few left the potential's cell as it was.", "In our tests the cohesive energies of 22 transition metals missed by 0.4 eV per atom on average, and a compound carries its elements' errors in proportion.", "The states at the Fermi level are averaged over about 0.1 eV.", "A label such as Y1 counts that element's sites, in the structure's order.", "Our list of phases has no other structure of this formula, so none was compared."], "caution": "Some of these results are doubtful; see the notes after them.", "structure": {"cell": {"a": 9.085, "c": 6.772}, "sites": [["Y", "4d", "1/3", "2/3", 0], ["Y", "6g", 0.252, 0, 0.25], ["Sn", "6g", 0.6033, 0, 0.25], ["Se", "2b", 0, 0, 0]], "relaxed_in": "r²SCAN", "before_relaxation": {"source": "a guess, made by putting other elements into another crystal's structure, and relaxing or resizing it with learned potentials", "space_group": "P6_3/mcm", "cell": {"a": 9.099, "c": 6.779}, "sites": [["Y", "4d", "1/3", "2/3", 0], ["Y", "6g", 0.251, 0, 0.25], ["Sn", "6g", 0.603, 0, 0.25], ["Se", "2b", 0, 0, 0]]}}, "values": {"formation_energy_eV_per_atom": -1.199, "energy_above_hull_meV_per_atom": 0, "cohesive_energy_eV_per_atom": 4.86, "band_gap_eV": 0.0, "states_at_fermi_level_per_eV_per_atom": 0.52, "unenhanced_sommerfeld_coefficient_mJ_per_K2_per_mol_of_atoms": 1.22, "density_g_per_cm3": 6.03, "volume_Å3_per_atom": 26.9, "magnetic_order": "ferromagnetic", "kind_of_order_is_decided_in_this_method": false, "net_moment_μB_per_formula_unit": 0.28, "formation_energy_with_spin_orbit_eV_per_atom": -1.2, "band_gap_with_spin_orbit_eV": 0.0, "dimensions_of_bonding": 3, "is_polar": false, "nearest_neighbours_Å": {"Y–Se": 2.85, "Y–Sn": 3.16}, "neighbours": {"Y1": "6 Sn at 3.26 Å and 8 Y (2 at 3.39 and 6 at 3.85 Å)", "Y2": "2 Se at 2.85 Å (73° apart), 5 Sn (2 at 3.16, 1 at 3.19 and 2 at 3.63 Å) and 6 Y (4 at 3.85 and 2 at 3.97 Å)", "Sn": "9 Y at 3.16 to 3.63 Å", "Se": "6 Y at 2.85 Å [SeY₆ octahedron]"}, "shortest_distances_of_other_pairs_Å": {"Sn–Sn": 3.87}, "lowest_mixture_of_other_formulas": [{"formula": "Y4Sn3", "space_group": "I-43d", "share_of_atoms": 0.518, "formation_energy_eV_per_atom": -0.887, "structure_is_by_analogy": true}, {"formula": "Y3SnSe2", "space_group": "C2/c", "share_of_atoms": 0.333, "formation_energy_eV_per_atom": -1.682, "structure_is_from": "Alexandria"}, {"formula": "Y5Sn3", "space_group": "P6_3/mcm", "share_of_atoms": 0.148, "formation_energy_eV_per_atom": -0.866, "structure_is_from": "the Materials Project"}], "energy_above_that_mixture_meV_per_atom": -50}, "notes_on_the_results": {"notes": ["The formation energy is relative to hcp Y (ferromagnetic in r²SCAN, unlike the real metal; the moments lower that metal by about 40 meV per Y atom), grey Sn and trigonal Se.", "The relaxed crystal is itself among the listed phases, one built by analogy with a form of La₅Pb₃Se.", "The magnetic order is undecided, since the lowest states are too close to rank with confidence. DFT often gives a metal weak moments that the real one lacks, so this one's may not be real.", "Its states at the Fermi level have no value with spin–orbit coupling, since the ground state and the further runs with it and without it don't all have the same net moment, which may or may not be the coupling's doing."]}, "run_times": {"relaxation_and_ground_state": ["The learned potential PET-MAD, first guess at the structure, which DFT may not use (18 atoms): 14 s on 4 vCPUs (AMD EPYC).", "r²SCAN single point, 2 runs (18 atoms): 15 s (96 k-points, light settings) and 36 s (36 k-points, spin-polarised) on 4 vCPUs (AMD EPYC).", "r²SCAN single point, 9 runs: from 9 s (18 atoms, 96 k-points, spin-polarised, light settings) to 1.9 min (36 atoms, 48 k-points, spin-polarised, light settings) on 16 vCPUs (AMD EPYC), summing to 7.2 min.", "r²SCAN relaxation (18 atoms, 96 k-points, spin-polarised, 5 steps): 42 s on 16 vCPUs (AMD EPYC).", "r²SCAN single point with band energies (18 atoms, 288 k-points, bands at 68 k-points, spin-polarised): 74 s on 16 vCPUs (AMD EPYC).", "r²SCAN single point with density of states (18 atoms, 80 k-points, 640-point k-mesh for the density of states, spin-polarised): 29 s on 16 vCPUs (AMD EPYC).", "r²SCAN+SOC single point with density of states (18 atoms, 80 k-points, 640-point k-mesh for the density of states): 98 s on 16 vCPUs (AMD EPYC).", "Together these used 3.1 vCPU-hours."]}}